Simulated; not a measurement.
{"series": "exchange with a surface group, as the reaction changes (crystal: AlAs; face: (110); cover of the other sites: none; other atom's group: H; at a surface Al atom)", "what_changes": "the reaction", "about": "These values are gathered from the members' own records, and the series may have further members that aren't given here. A pair of members is compared in the methods that have both. The methods disagree on it if two put it in opposite orders, each by more than any stated margin, and it's otherwise too close to tell if one is within that margin. Signs are counted likewise. A percentage is null where the mean size is within the margin. Agreement between methods doesn't show that they're right.", "quantities": [{"quantity": "the largest rise on the whole way from the reactants to the products, any desorption included, in eV", "methods_and_checks": ["Plane-wave PAW DFT on slabs in VASP 6.6.1, with no zero-point terms. A learned potential proposed the structures, r²SCAN+rVV10 converged them, and any other method is a single point on those. This sort of step hasn't been checked against measurements. Where 17 of our saddles' energies from the gas were set against experiments, mostly for small molecules on silicon and metals, r²SCAN+rVV10 was off by 0.38 eV on average (70% of their mean size), and too low in 16. On the same structures the error was 0.30 eV (55%) in rev-vdW-DF2, 0.28 eV (51%) in RPBE. These checks, and any counts of repeated searches, are from calculations in our DFT code, another code. On our DFT code's structures for 81 cases, VASP's barriers and energies differed from that code's by a mean 0.016 eV in r²SCAN+rVV10 (1.4% of their mean size), by 0.009 eV or less in HSE06-D3(BJ) and RPBE (under 1%), and by 0.031 eV in rev-vdW-DF2 (3%). In the 38 quickest of 64 cases that were repeated whole, r²SCAN+rVV10's values differed by a median 0.013 eV (1%). But three of those searches ended with another path or site, and had values up to fourfold, or 1.5 eV, apart. RPBE has no dispersion term, so can put a state that dispersion binds, as it does a large adsorbed molecule, far too high. The methods' agreement is therefore also counted without it."], "members": [{"member": "AsH₃(g) + Cl* → AsH₂* + HCl(g)", "note": "Its own record lists a doubt. It counts from the gas bound at another site.", "r²SCAN+rVV10": 2.37, "HSE06-D3(BJ)": 2.4, "rev-vdW-DF2": 2.14, "RPBE": 1.7}, {"member": "PH₃(g) + Cl* → PH₂* + HCl(g)", "note": "No saddle was found. Its own record lists a doubt. The fragment ends on a neighbouring Al atom, and the group's own site is bare, so the reaction energy includes any difference between those sites.", "r²SCAN+rVV10": 2.4, "HSE06-D3(BJ)": 2.4, "rev-vdW-DF2": 2.18, "RPBE": 1.68}], "agreement": {"margin": 0.03, "all methods but RPBE": {"on_each_member's_sign": {"agree": 2, "disagree": 0}, "on_each_pair's_order": {"agree": 0, "disagree": 0, "too_close_to_tell": 1}}, "all methods": {"on_each_member's_sign": {"agree": 2, "disagree": 0}, "on_each_pair's_order": {"agree": 0, "disagree": 0, "too_close_to_tell": 1}}, "HSE06-D3(BJ) against r²SCAN+rVV10": {"on_each_member's_sign": {"agree": 2, "disagree": 0}, "on_each_pair's_order": {"agree": 0, "disagree": 0, "too_close_to_tell": 1}, "mean_difference": 0.015, "mean_absolute_difference_as_percent_of_the_mean_size": 0.6, "mean_absolute_difference_in_changes_between_members_as_percent_of_their_mean_size": null}, "rev-vdW-DF2 against r²SCAN+rVV10": {"on_each_member's_sign": {"agree": 2, "disagree": 0}, "on_each_pair's_order": {"agree": 0, "disagree": 0, "too_close_to_tell": 1}, "mean_difference": -0.225, "mean_absolute_difference_as_percent_of_the_mean_size": 9.4, "mean_absolute_difference_in_changes_between_members_as_percent_of_their_mean_size": null}, "RPBE against r²SCAN+rVV10": {"on_each_member's_sign": {"agree": 2, "disagree": 0}, "on_each_pair's_order": {"agree": 0, "disagree": 0, "too_close_to_tell": 1}, "mean_difference": -0.695, "mean_absolute_difference_as_percent_of_the_mean_size": 29.1, "mean_absolute_difference_in_changes_between_members_as_percent_of_their_mean_size": null}}}, {"quantity": "the adsorption energy, in eV", "methods_and_checks": ["Plane-wave PAW DFT on slabs in VASP 6.6.1, with no zero-point terms. A learned potential proposed the structures, r²SCAN+rVV10 converged them, and any other method is a single point on those. This sort of step hasn't been checked against measurements. Where 17 of our saddles' energies from the gas were set against experiments, mostly for small molecules on silicon and metals, r²SCAN+rVV10 was off by 0.38 eV on average (70% of their mean size), and too low in 16. On the same structures the error was 0.30 eV (55%) in rev-vdW-DF2, 0.28 eV (51%) in RPBE. These checks, and any counts of repeated searches, are from calculations in our DFT code, another code. On our DFT code's structures for 81 cases, VASP's barriers and energies differed from that code's by a mean 0.016 eV in r²SCAN+rVV10 (1.4% of their mean size), by 0.009 eV or less in HSE06-D3(BJ) and RPBE (under 1%), and by 0.031 eV in rev-vdW-DF2 (3%). In the 38 quickest of 64 cases that were repeated whole, r²SCAN+rVV10's values differed by a median 0.013 eV (1%). But three of those searches ended with another path or site, and had values up to fourfold, or 1.5 eV, apart. RPBE has no dispersion term, so can put a state that dispersion binds, as it does a large adsorbed molecule, far too high. The methods' agreement is therefore also counted without it."], "members": [{"member": "AsH₃(g) + Cl* → AsH₂* + HCl(g)", "note": "Its own record lists a doubt.", "r²SCAN+rVV10": -1.05, "HSE06-D3(BJ)": -1.24, "rev-vdW-DF2": -0.88, "RPBE": -0.38}, {"member": "PH₃(g) + Cl* → PH₂* + HCl(g)", "note": "Its own record lists a doubt. The fragment ends on a neighbouring Al atom, and the group's own site is bare, so the reaction energy includes any difference between those sites.", "r²SCAN+rVV10": -1.25, "HSE06-D3(BJ)": -1.39, "rev-vdW-DF2": -1.1, "RPBE": -0.58}], "agreement": {"margin": 0.03, "all methods but RPBE": {"on_each_member's_sign": {"agree": 2, "disagree": 0}, "on_each_pair's_order": {"agree": 1, "disagree": 0}}, "all methods": {"on_each_member's_sign": {"agree": 2, "disagree": 0}, "on_each_pair's_order": {"agree": 1, "disagree": 0}}, "HSE06-D3(BJ) against r²SCAN+rVV10": {"on_each_member's_sign": {"agree": 2, "disagree": 0}, "on_each_pair's_order": {"agree": 1, "disagree": 0}, "mean_difference": -0.165, "mean_absolute_difference_as_percent_of_the_mean_size": 14.3, "mean_absolute_difference_in_changes_between_members_as_percent_of_their_mean_size": 25.0}, "rev-vdW-DF2 against r²SCAN+rVV10": {"on_each_member's_sign": {"agree": 2, "disagree": 0}, "on_each_pair's_order": {"agree": 1, "disagree": 0}, "mean_difference": 0.16, "mean_absolute_difference_as_percent_of_the_mean_size": 13.9, "mean_absolute_difference_in_changes_between_members_as_percent_of_their_mean_size": 10.0}, "RPBE against r²SCAN+rVV10": {"on_each_member's_sign": {"agree": 2, "disagree": 0}, "on_each_pair's_order": {"agree": 1, "disagree": 0}, "mean_difference": 0.67, "mean_absolute_difference_as_percent_of_the_mean_size": 58.3, "mean_absolute_difference_in_changes_between_members_as_percent_of_their_mean_size": 0.0}}}, {"quantity": "the reaction energy, in eV", "methods_and_checks": ["Plane-wave PAW DFT on slabs in VASP 6.6.1, with no zero-point terms. A learned potential proposed the structures, r²SCAN+rVV10 converged them, and any other method is a single point on those. This sort of step hasn't been checked against measurements. Where 17 of our saddles' energies from the gas were set against experiments, mostly for small molecules on silicon and metals, r²SCAN+rVV10 was off by 0.38 eV on average (70% of their mean size), and too low in 16. On the same structures the error was 0.30 eV (55%) in rev-vdW-DF2, 0.28 eV (51%) in RPBE. These checks, and any counts of repeated searches, are from calculations in our DFT code, another code. On our DFT code's structures for 81 cases, VASP's barriers and energies differed from that code's by a mean 0.016 eV in r²SCAN+rVV10 (1.4% of their mean size), by 0.009 eV or less in HSE06-D3(BJ) and RPBE (under 1%), and by 0.031 eV in rev-vdW-DF2 (3%). In the 38 quickest of 64 cases that were repeated whole, r²SCAN+rVV10's values differed by a median 0.013 eV (1%). But three of those searches ended with another path or site, and had values up to fourfold, or 1.5 eV, apart. RPBE has no dispersion term, so can put a state that dispersion binds, as it does a large adsorbed molecule, far too high. The methods' agreement is therefore also counted without it."], "members": [{"member": "AsH₃(g) + Cl* → AsH₂* + HCl(g)", "note": "Its own record lists a doubt.", "r²SCAN+rVV10": 0.99, "HSE06-D3(BJ)": 0.83, "rev-vdW-DF2": 0.94, "RPBE": 0.98}, {"member": "PH₃(g) + Cl* → PH₂* + HCl(g)", "note": "Its own record lists a doubt. The fragment ends on a neighbouring Al atom, and the group's own site is bare, so the reaction energy includes any difference between those sites.", "r²SCAN+rVV10": 1.16, "HSE06-D3(BJ)": 1.01, "rev-vdW-DF2": 1.08, "RPBE": 1.1}], "agreement": {"margin": 0.03, "all methods but RPBE": {"on_each_member's_sign": {"agree": 2, "disagree": 0}, "on_each_pair's_order": {"agree": 1, "disagree": 0}}, "all methods": {"on_each_member's_sign": {"agree": 2, "disagree": 0}, "on_each_pair's_order": {"agree": 1, "disagree": 0}}, "HSE06-D3(BJ) against r²SCAN+rVV10": {"on_each_member's_sign": {"agree": 2, "disagree": 0}, "on_each_pair's_order": {"agree": 1, "disagree": 0}, "mean_difference": -0.155, "mean_absolute_difference_as_percent_of_the_mean_size": 14.4, "mean_absolute_difference_in_changes_between_members_as_percent_of_their_mean_size": 5.9}, "rev-vdW-DF2 against r²SCAN+rVV10": {"on_each_member's_sign": {"agree": 2, "disagree": 0}, "on_each_pair's_order": {"agree": 1, "disagree": 0}, "mean_difference": -0.065, "mean_absolute_difference_as_percent_of_the_mean_size": 6.0, "mean_absolute_difference_in_changes_between_members_as_percent_of_their_mean_size": 17.6}, "RPBE against r²SCAN+rVV10": {"on_each_member's_sign": {"agree": 2, "disagree": 0}, "on_each_pair's_order": {"agree": 1, "disagree": 0}, "mean_difference": -0.035, "mean_absolute_difference_as_percent_of_the_mean_size": 3.3, "mean_absolute_difference_in_changes_between_members_as_percent_of_their_mean_size": 29.4}}}]}